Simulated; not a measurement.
{"formula": "Y6PdZn5", "space_group": "Immm", "property": "surface energy and work function", "of": {"face": "(0 1 1)", "termination": "half a plane of Pd, with Y at 0.53 Å beneath it as cut"}, "method": {"name": "r²SCAN on a slab", "program": "dft", "known_error": "In our r²SCAN tests, work functions were 0.2 eV too low on average and up to 0.7 (37 faces of 16 crystals), and five elements' mean surface energies within 21% of measurement; compounds' are untested."}, "notes": ["The surface stress is rough: in our test on one face of a metal, it went from 0.8 to 1.9 N/m with the mesh and the thickness.", "The cut leaves half of one plane on each side, and a face that ends in a whole plane can have very different values.", "The slab is bare and stoichiometric. A learned potential (PET-OMat) chose its cut and starting positions, from which r²SCAN relaxed it. A reconstruction may have been missed, and no other thickness was tried."], "values": {"surface_energy_J_per_m2": 1.34, "work_function_eV": 3.24, "tensile_surface_stress_averaged_over_directions_N_per_m": 0.4, "outer_atoms_move_out_from_slab_middle_A": {"Pd": -0.51}}, "structure": {"cell": {"a": 5.023, "b": 7.09, "c": 15.081}, "sites": [["Y", "4g", 0, 0.2461, 0], ["Y", "8l", 0, 0.2522, 0.3352], ["Pd", "2b", 0, 0.5, 0.5], ["Zn", "2c", 0.5, 0.5, 0], ["Zn", "4i", 0, 0, 0.1725], ["Zn", "4j", 0.5, 0, 0.3319]], "relaxed_in": "r²SCAN", "starting_structure": "a calculated one from the Alexandria database", "slab": {"atoms": 48, "thickness_A": 12.8, "surface_cell": {"a": 5.02, "b": 16.66, "gamma": 90.0}}}, "ground_state": {"method": "r²SCAN", "program": "dft", "energy_above_hull_meV_per_atom": 2, "magnetic_order": "none"}, "notes_on_the_results": {"notes": ["The cut breaks 19.1 Y–Zn (3.07 to 3.13 Å), 11.9 Y–Y (3.49 to 3.59 Å) and 9.6 Y–Pd (3.04 to 3.06 Å) bonds per nm², for the two new faces together.", "Another cut of this face gives 1.36 J/m², as the mean of its two sides."]}, "run_times": {"this_property": ["The learned potential PET-OMat, first guess at the structure, which DFT may not use (12 atoms): 6 s on 4 vCPUs (AMD EPYC).", "The learned potential PET-OMat, screening and relaxations of candidate slabs, 3 runs (at most 112 atoms): from 24 s (1 face) to 5.1 min (15 faces) on 16 vCPUs (AMD EPYC), summing to 6.6 min.", "r²SCAN relaxation in a fixed cell, 5 runs (cell with vacuum): from 33 s (24 atoms, 48 k-points, 5 steps) to 80 s (48 atoms, 24 k-points, 5 steps) on 16 vCPUs, summing to 4.9 min.", "r²SCAN single point, 9 runs: from 23 s (24 atoms, 88 k-points, cell with vacuum) to 94 s (24 atoms, 121 k-points, cell with vacuum) on 16 vCPUs, summing to 8.4 min.", "Together these used 5.3 vCPU-hours.", "These runs were for 5 cuts of its faces together."]}}